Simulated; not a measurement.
{"formula": "CaZrO3", "space_group": "R3c", "property": "electronic permittivity and Born charges", "method": {"name": "HSE06 perturbation theory, with the ions held, on the structure from r²SCAN", "program": "dft", "known_error": "In our tests of HSE06 on 19 crystals without moments, the electronic permittivity was typically 2% from the measured one, and at worst 35% too low."}, "notes": ["The indices and the reflectance, at normal incidence, hold well below the gap and above the vibrations, and the polarisability is by Clausius and Mossotti's relation. A single permittivity is a mean over directions, and the single index and the reflectance follow from the mean electronic permittivity. The principal indices are listed lowest first, and the birefringence is their spread.", "Tensors have x along a and y in the plane of a and b, and a Born tensor is that of the atom at its site's listed position, with a row for each direction of the field.", "The structure's stability wasn't tested in HSE06.", "The remaining notes are on the crystal's structure and ground state.", "The gap in r²SCAN is typically 20 to 30% too narrow, by our tests."], "structure": {"cell": {"a": 5.653, "c": 14.361}, "sites": [["Ca", "6a", 0, 0, 0], ["Zr", "6a", 0, 0, 0.2253], ["O", "18b", 0.075, 0.3481, 0.2942]], "relaxed_in": "r²SCAN", "starting_structure": "a calculated one from the Open Quantum Materials Database"}, "values": {"electronic_permittivity": 3.9, "refractive_index": 1.97, "principal_refractive_indices": [1.95, 1.986, 1.986], "birefringence": 0.036, "reflectance_below_the_gap": 0.107, "electronic_polarisability_Å3_per_formula_unit": 7.77, "electronic_permittivity_tensor": [[3.94, 0, 0], [0, 3.94, 0], [0, 0, 3.8]], "born_charges_e": [{"site": "Ca", "mean": 2.38, "tensor": [[2.45, 0.12, 0], [-0.12, 2.45, 0], [0, 0, 2.23]]}, {"site": "Zr", "mean": 5.48, "tensor": [[5.57, 0.53, 0], [-0.53, 5.57, 0], [0, 0, 5.28]]}, {"site": "O", "mean": -2.62, "tensor": [[-1.93, 0.08, 0.14], [0.09, -3.42, -1.14], [0.18, -1.17, -2.5]]}]}, "measured": ["Measured on CaZrO3 (orthorhombic perovskite, Pnma): refractive index 2.06 (at 589 nm, greatest principal value).", "Measured on CaZrO3 (orthorhombic perovskite, Pnma): refractive index 2.05 (at 589 nm, least principal value)."], "ground_state": {"method": "r²SCAN", "program": "dft", "energy_above_hull_meV_per_atom": 12, "magnetic_order": "none"}, "notes_on_the_results": {"notes": ["The field's first k-mesh was too coarse, so HSE06's response is from a finer one.", "The remaining notes are on the crystal's structure and ground state.", "The crystal lies 12 meV per atom above another structure of this formula, a measured one (COD 1532747) in space group Pnma."]}, "run_times": {"this_property": ["HSE06 single point (10 atoms, 25 k-points): 11 s on 16 vCPUs (AMD EPYC).", "HSE06 DFPT permittivity and Born charges with their ground state, 2 runs (10 atoms): 2.0 min (25 k-points) and 9.4 min (4×4×4 k-mesh, 4×4×4 k-mesh for the field's response in a reduced basis, 8×8×8 k-mesh for the sum of the electric susceptibility, 3×3×3 k-mesh for the exact exchange in that response) on 16 vCPUs (AMD EPYC).", "Together these used 3.1 vCPU-hours."]}}